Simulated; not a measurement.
{"material": "amorphous B₂Si₂O₇ on SiGe", "family": "amorphous insulators on silicon, germanium and other cubic channels", "design": {"channel": "SiGe", "host": "B", "guest": "Si", "share": 0.5, "nitrogen": 0}, "what": "band alignment of amorphous B₂Si₂O₇ and SiGe(001), as the mean of 10 stacks", "method": "A stack is periodic, with two abrupt interfaces on SiGe(001), and has no native oxide, interlayer, hydrogen or fixed charge. The insulator has just enough extra anions to take the electrons of the faces' cut bonds. The channel is an unstrained, ordered cell of eight atoms, and not a random alloy. The insulator was melted and quenched between the faces by the learned potential PET-MAD, with every mass set to 25 u, under restraints that keep the channel whole, its back bonds free of anions, the anions apart and the film unpolarised. Then r²SCAN relaxed it for up to about eight steps at one k-point, with the channel's inner planes held, and lined up the two sides by the potentials at their atoms. The insulator's edges are medians over 6 cells of the glass alone, which PET-MAD quenched and r²SCAN relaxed. They are from PBE0 with 1/ε∞ of exact exchange, in one snapshot of PET-MAD's zero-point and 300 K vibrations. The channel's edges are HSE06's at r²SCAN's lattice, with the valence edge raised as spin–orbit coupling raises r²SCAN's. The code is our DFT code, but for the channel's lattice and spin–orbit shift and the glass's ε∞, which are VASP's. The optical permittivity is from r²SCAN in VASP.", "check_against_measurements": {"summary": "This method failed its check, against internal photoemission from one group on 12 channels and photoemission from seven groups on silicon. Between channels, a change in the insulator's conduction edge over the channel's valence edge was 0.68 eV off (root mean square), where 0.5 was allowed and predicting no change gives 0.70. A change of insulator was 0.69 eV off for electrons, against 0.64, and 0.87 for holes, against 0.92. Without silica, both were about twice as far off as predicting no change. Against internal photoemission, the conduction edges of insulators other than silica lay 0.5 eV too low on silicon, on average, and 0.5 eV too high on germanium. Barriers for holes were 0.7 eV too high on average, and Al₂O₃'s and HfO₂'s on silicon 0.9 to 2.3 eV too high. Nine of the alloy channels weren't compared, SiGe among them. The channel's gap, which the barrier for electrons subtracts, is unchecked, as are the density, the permittivity and the bonds.", "properties": {}}, "caveats": ["The potential feels no long-range field, and it sets where the ions near the interface end up, and so the interface's dipole. Melting eight pairs again in r²SCAN moved their mean barriers by up to 0.7 eV, and the standard errors leave that out.", "A stack has a gap if r²SCAN gives it over 0.3 eV at its one k-point. The others are averaged in, and the mean is unsound if they are the majority.", "By our own rule, a cell is partly crystallised if its cations' strongest Bragg peak is over half a perfect crystal's. Glassy ones have 0.15 to 0.4 of it, and some lie between.", "The hybrid's gaps of these glasses can miss those of real films by about 2 eV either way. Silica's is 9.9 eV against a measured 8.9 (Afanas'ev and Stesmans, 2000)."], "percent_of_stacks_with_a_gap": 90.0, "channel_gap_ev": 0.881, "values": {"electron_barrier_ev": 4.119, "hole_barrier_ev": 5.427, "insulator_gap_ev": 10.426, "density_g_cm3": 1.89, "optical_permittivity": 2.024}, "standard_errors_of_sampling": {"electron_barrier_ev": 0.268, "hole_barrier_ev": 0.273, "insulator_gap_ev": 0.081, "density_g_cm3": 0.034, "optical_permittivity": 0.024}, "standard_deviation_between_stacks_ev": 0.842, "with_the_glass_edges_from": {"r2scan": {"electron_barrier_ev": 3.027, "hole_barrier_ev": 2.634}, "hse06": {"electron_barrier_ev": 3.197, "hole_barrier_ev": 3.537}, "dielectric_dependent_pbe0_at_rest": {"electron_barrier_ev": 4.305, "hole_barrier_ev": 5.683}}, "partly_crystallised_but_counted_with_the_rest": {"stacks": "0 of 10", "cells_of_the_glass": "0 of 6"}, "definitions": "The barrier for holes is the channel's valence edge less the insulator's, and that for electrons is the insulator's conduction edge less the channel's. By our own rule, the glass's valence edge passes over one filled level for every 20 anions, which in oxides usually puts it 0.2 to 0.7 eV under the highest, and with nitrogen can put it further. Its conduction edge passes over up to as many empty levels that are spread over fewer than ten atoms.", "run_times": ["r²SCAN and HSE06 on the channel's crystal in our DFT code (8 atoms): 40 s on 16 vCPUs (AMD EPYC).", "melt, quench and vibrations of the glass with PET-MAD, 6 runs (121 atoms): 1,122 to 1,188 s each on 4 vCPUs (Intel Xeon).", "r²SCAN relaxation of the glass in our DFT code, 6 runs (121 atoms): 136 to 361 s each on 16 vCPUs (AMD EPYC, Intel Xeon).", "levels of the glass in our DFT code, once with HSE06 and twice with dielectric-dependent PBE0, 6 runs (121 atoms): 180 to 384 s each on 16 vCPUs (AMD EPYC, Intel Xeon).", "melt and quench of the insulator on the channel with PET-MAD, 10 runs (247 atoms): 1,205 to 1,570 s each on 16 vCPUs (AMD EPYC, Intel Xeon).", "r²SCAN relaxation of the stack in our DFT code, 10 runs (247 atoms): 220 to 600 s each on 16 vCPUs (AMD EPYC, Intel Xeon)."]}